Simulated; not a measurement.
{"property": "core-level binding energies and their shifts (XPS)", "surface": "amorphous InGaZnO₄ with 6.9 OH per nm²", "species": "What this step leaves on the surface.", "step": "Later ligand exchange, on amorphous InGaZnO₄ with 6.9 OH per nm²: first SiCl₄ binds at O–H and loses Cl as HCl; and in this step the grafted group loses Cl as HCl to another O–H", "equation": "O–H* + O–SiCl₃* → (O)₂SiCl₂* + HCl", "notation": "A star marks what is bound to the surface. The atoms before a grafted atom count the surface's hydrogens that its ligands have taken, and it may be bonded to more.", "molecules": ["SiCl₄, silicon tetrachloride", "HCl, hydrogen chloride"], "structure_from": "r²SCAN+rVV10 in our DFT code relaxed it, after a search with a learned potential. In that functional the step's energy is +0.15 eV, where a negative one is downhill. That doesn't show that the step occurs, and the product may have lower forms.", "series": ["Core levels after a step on several surfaces: first SiCl₄ binds at X–H and loses Cl as HCl; and in this step the grafted group loses Cl as HCl to another X–H, changing the surface", "Core levels after a step on amorphous InGaZnO₄ with 6.9 OH per nm²: first MCl₄ binds at O–H and loses Cl as HCl; and in this step the grafted group loses Cl as HCl to another O–H, changing the central atom M", "Core levels after a step on amorphous InGaZnO₄ with 6.9 OH per nm²: first SiL₄ binds at O–H and loses L as HL; and in this step the grafted group loses L as HL to another O–H, changing the ligand L", "Core levels after a step on amorphous InGaZnO₄ with 6.9 OH per nm²: first a precursor of Si binds at O–H and loses Cl as HCl; and in this step the grafted group loses Cl as HCl to another O–H, changing the rest of the precursor", "Core levels after a step on amorphous InGaZnO₄ with 6.9 OH per nm²: SiCl₄ loses one Cl after another, the first as it arrives from the gas, changing the number of ligands already lost"], "slab": "The slab was cut from a glass that the learned potential PET-MAD-S 1.6 quenched from the melt, and that r²SCAN+rVV10 relaxed to zero stress. Its lower part is held, and carries three split water molecules. That potential placed the water, and annealed the slab, and r²SCAN+rVV10 then chose among several forms. Here its cell has 55 O, 12 Zn, 12 In, 12 Ga, 12 H, Si and 2 Cl in all, on 1.16 nm², which makes 0.86 of the added species per nm². This is one patch of 1.2 nm² of one glass, whose sites differ from each other and from other patches'. The clean face is metastable, as a rearranged form of a slab of 105 atoms lies about 0.4 eV lower in r²SCAN+rVV10.", "definition": "A binding energy is the energy that takes one electron out of that atom's core shell, with the other electrons relaxed and the nuclei held, as in the main line of an X-ray photoelectron spectrum (XPS). It counts from the clean face's vacuum level, with the substrate's own lines held where they are on the clean face, as spectra are aligned in practice. A measured spectrum counts from the sample's Fermi level, and so lies several eV lower, so it's the distances between the lines here, the substrate's included, that compare with one. A shift is this line less the other, so that a positive one is a higher binding energy. Its initial-state part is the change in the depth of the shell's Kohn–Sham level without a hole, and its final-state part is the rest, which is negative where the hole is better screened. Satellites, multiplets and vibrations are left out.", "method": "Plane-wave PAW DFT in VASP 6.6.1, in r²SCAN, HSE06 and PBEsol, all on that one structure, with a cutoff of 450 eV, real-space projectors, Gaussian smearing of 0.05 eV, the Γ point, and the Coulomb kernel cut off across the vacuum. The PAW files are O, Zn, In_d, Ga_d, H, Si_GW and Cl_GW. Each energy is the difference of two self-consistent total energies, with and without the hole (ΔSCF). The hole is spherical and has no spin, and the rest of the core is frozen. The runs have no spin. The electron leaves the slab. Our own classical correction turns the thin slab, with a hole in every cell, into a thick solid with one hole. It treats the hole as a charge in a layered dielectric (after Komsa and Pasquarello, Phys. Rev. Lett. 110, 095505, 2013), whose permittivity is the slab's own answer to a field in r²SCAN. With a hole the bands' fillings are held, with few or no empty bands, so VASP's warnings of too few bands and of their order are expected. The energy is minimised until a step gains under 3 meV, or for at most 16 steps (twice, if those still gain over 30), in PBEsol from the ground state's orbitals, and then in each other functional from the last one's. That aims at the state which grows out of the ground state, though where the hole pulls an empty level down, electrons can drift into it. Charges are Bader's, from critic2, and count the hole's own. They're only a rough guide to a shift, since a hole makes its atom's basin swell, and the border between two atoms of one element moves easily. So a species' gain of Bader electrons overstates what the hole draws from the slab, most of all where its atom is bonded to the surface. A bond here is a distance within about 0.4 Å of the sum of two covalent radii. For H that is 0.3 Å, so a line's fragment may be named without an H that bridges to the surface.", "scale": "The calculation gives only differences, so each functional is made to match one measured line of each element, which no shift depends on: Si 2p3/2 at 107.1 eV in SiH4 gas (our estimate from the 107.3 eV that Ozaki et al., 2016 give for Si 2p, which we take for the doublet's centre); Cl 2p3/2 at 207.39 eV in HCl gas (as given by Beach, 1985); O 1s at 539.9 eV in H2O gas (as given by Ozaki et al., 2016); Ga 2p3/2 at 1116.4 eV from the Fermi level in gallium (as given by the X-Ray Data Booklet), with HSE06 made to match r²SCAN on GaMe3 gas instead; In 3d5/2 at 443.9 eV from the Fermi level in indium (as given by the X-Ray Data Booklet), with HSE06 made to match r²SCAN on InMe3 gas instead; Zn 2p3/2 at 1021.8 eV from the Fermi level in zinc (as given by the X-Ray Data Booklet), with HSE06 made to match r²SCAN on ZnMe2 gas instead. ", "known_errors": "Our lab check was on OH, water and small molecules on oxides, half of them on TiO₂. r²SCAN missed 14 measured shifts between two lines of one element in one sample by 0.30 eV on average, or 11% of their mean size (HSE06 by 0.31 eV and PBEsol by 0.29 eV), and by 1.1 at most, and had the right sign in 14 of the 14 of 0.2 eV or more. It missed 4 distances between lines of unlike elements by 0.34 eV on average, or 0.16% (HSE06 by 0.26 eV and PBEsol by 0.53 eV), and by 0.5 at most. That met our own marks. It had no case like this one, with such a species on this sort of substrate, so these values' errors may be larger. The scale of Ga, In and Zn is set in a metallic crystal, and carries over to other materials less well. On such scales r²SCAN's binding energies of gases were off from measurements by -0.1 to +0.1 eV for Sn, -1.2 to -0.3 eV for Ti, -1.1 to -0.3 eV for Cr, +0.3 to +0.4 eV for Fe and +0.2 to +0.9 eV for Co (at most 0.3%), and no other element was tested. A distance between such a line and another element's has that error too, and shifts between like compounds should be surer. On the molecules by which we chose the PAW files, r²SCAN's shifts differed on average from those of all-electron PySCF, whose whole core relaxes, by 0.18 eV for Si (7%; 6 molecules; 0.11 eV in the final-state part alone), 0.09 eV for Cl (3%; 7 molecules; 0.03 eV in the final-state part alone), 0.03 eV for O (2%; 8 molecules; 0.05 eV in the final-state part alone), 0.04 eV for Ga (2%; 4 molecules; 0.29 eV in the final-state part alone), 0.04 eV for In (2%; 3 molecules; 0.08 eV in the final-state part alone) and 0.14 eV for Zn (6%; 3 molecules; 0.29 eV in the final-state part alone). In tests on a few insulators and semiconductors, a line moved by 0.03 eV on average and 0.16 at most with the holes twice as far apart, at the same coverage (21 holes, in PBEsol); by 0.03 eV on average and 0.10 at most with a thicker slab (9 holes, in PBEsol); by 0.01 eV on average and 0.08 at most with a finer k-mesh (15 holes, in PBEsol); by 0.03 eV on average and 0.13 at most with a cutoff of 600 eV and exact projectors (9 holes, in r²SCAN). Between our thin slabs of one compound, the distance of the substrate's own lines from each other varies by up to about 0.4 eV (0.7 in SrTiO₃). No shift of a surface species from a free molecule was checked against measurements, and such a one also has the error of the face's vacuum level. The lines are for this coverage, and include the field of the species in the other cells. In three PBEsol tests outside metals, a quarter of the coverage moved a line by 0.14 to 0.37 eV, or 14 to 27% of the species' change to the vacuum level. A line also depends on its structure: bonds 0.02 Å shorter moved one molecule's Hf 4f by 0.22 eV.", "substrate": {"about": "Its own lines are of a hole on one atom near the clean slab's middle, which is only 5 Å under its outermost atoms, moved by their initial-state shifts to the mean of that element's atoms there.", "binding_energy_eV": {"In 3d5/2": {"r²SCAN": 448.97, "HSE06": 449.05, "PBEsol": 448.82}, "Ga 2p3/2": {"r²SCAN": 1121.72, "HSE06": 1121.84, "PBEsol": 1121.49}, "Zn 2p3/2": {"r²SCAN": 1025.85, "HSE06": 1025.97, "PBEsol": 1025.75}, "O 1s": {"r²SCAN": 534.55, "HSE06": 534.54, "PBEsol": 534.64}}, "standard_deviation_of_those_atoms'_levels_in_r²SCAN_eV": {"In": 0.35, "Ga": 0.36, "Zn": 0.21, "O": 0.43}, "electronic_permittivity_in_the_slab's_middle_in_r²SCAN": 4.0, "change_of_the_vacuum_level_from_the_clean_face's_in_r²SCAN_eV": 0.37}, "lines": [{"line": "Si 2p3/2", "atom": "Si1", "which_is": "Si in Cl2Si, bonded to 2 Cl, and to 2 O of the surface", "atoms_like_it_with_itself": 1, "bond_lengths_ang": {"Cl": [2.03, 2.1], "surface O": [1.6, 1.6]}, "height_over_the_clean_face's_outermost_heavy_atom_ang": 0.3, "binding_energy_eV": {"r²SCAN": 107.44, "HSE06": 107.55, "PBEsol": 107.18}, "shifts": [{"from": "free SiCl4's Si bonded to 4 Cl", "eV": {"r²SCAN": -2.76, "HSE06": -2.73, "PBEsol": -2.81}, "initial-state_part_in_r²SCAN_eV": -1.97, "final-state_part_in_r²SCAN_eV": -0.79}], "in_r²SCAN": {"bader_charge_without_and_with_the_hole_e": [3.06, 2.91], "species'_gain_of_bader_electrons_with_the_hole": 0.48, "correction_for_the_hole's_images_already_included_eV": 2.92}}, {"line": "Cl 2p3/2", "atom": "Cl2", "which_is": "Cl in Cl2Si, bonded to Si", "atoms_like_it_with_itself": 2, "bond_lengths_ang": {"Si": [2.03]}, "height_over_the_clean_face's_outermost_heavy_atom_ang": 2.1, "binding_energy_eV": {"r²SCAN": 204.84, "HSE06": 204.89, "PBEsol": 204.77}, "shifts": [{"from": "free SiCl4's Cl bonded to Si", "eV": {"r²SCAN": -1.88, "HSE06": -1.83, "PBEsol": -1.93}, "initial-state_part_in_r²SCAN_eV": -1.06, "final-state_part_in_r²SCAN_eV": -0.82}], "in_r²SCAN": {"bader_charge_without_and_with_the_hole_e": [-0.76, 0.04], "species'_gain_of_bader_electrons_with_the_hole": 0.16, "range_of_the_like_atoms'_initial-state_shifts_from_this_one_eV": [0.0, 0.17], "correction_for_the_hole's_images_already_included_eV": 3.16}}, {"line": "O 1s", "atom": "O3", "which_is": "surface O bonded to Ga, and to Si of the species", "atoms_like_it_with_itself": 2, "bond_lengths_ang": {"Ga": [1.83], "species Si": [1.6]}, "height_over_the_clean_face's_outermost_heavy_atom_ang": -0.4, "binding_energy_eV": {"r²SCAN": 536.04, "HSE06": 536.07, "PBEsol": 536.04}, "shifts": [{"from": "the substrate's own line", "eV": {"r²SCAN": 1.5, "HSE06": 1.53, "PBEsol": 1.39}, "initial-state_part_in_r²SCAN_eV": 0.38, "final-state_part_in_r²SCAN_eV": 1.12}], "in_r²SCAN": {"bader_charge_without_and_with_the_hole_e": [-1.48, -0.84], "range_of_the_like_atoms'_initial-state_shifts_from_this_one_eV": [0.0, 0.11], "correction_for_the_hole's_images_already_included_eV": 2.82}}], "agreement_of_the_functionals": {"shifts_whose_sign_they_agree_on": 3, "shifts_whose_sign_they_disagree_on": 0, "their_mean_span": "0.11 eV, or 5% of the shifts' mean size"}, "clean_face's_top_atoms'_binding_energies_in_r²SCAN_eV": ["O bonded to H, Ga and In, 2.7 Å deep: 535.99", "O bonded to H, Ga and In, 0.3 Å deep: 537.20", "O bonded to H and Ga, 0.0 Å deep: 536.09", "O bonded to H and Ga, 0.4 Å deep: 536.46", "O bonded to H and 2 Zn, 1.8 Å deep: 536.45", "O bonded to H, In and Zn, 0.5 Å deep: 535.83"], "structure": {"about": "In Å, with z along the outward normal. The atoms with lines are numbered, and the rest of the species and the slab's nearest atoms follow.", "cell_ang": [[10.829, 0.0, 0.0], [0.318, 10.751, 0.0], [0.0, 0.0, 24.0]], "atoms": ["Si1 0.00 0.00 0.00", "Cl2 -0.72 0.17 1.89", "O3 0.16 1.45 -0.65", "Cl -1.47 -1.04 -1.08", "O 1.29 -0.94 -0.01", "Ga 1.05 1.81 -2.21", "H -2.25 -3.38 -0.92", "H -2.79 1.39 -1.19", "O 0.00 1.19 -3.60", "O 2.41 0.56 -2.40", "Ga 2.57 -0.90 -1.28", "O -3.17 1.40 -2.08", "O 1.68 3.46 -2.64", "H -4.14 -0.01 -2.54", "O -2.35 -4.15 -1.49", "H 3.30 2.61 0.28", "Zn -1.91 1.30 -3.61", "O -1.74 -2.72 -4.14", "Ga -1.26 -4.06 -3.01"]}, "run_times": ["the ground state of a slab in VASP, in PBEsol and then r²SCAN and then HSE06, with its answer to a field (106 atoms): 1,279 s on 16 vCPUs (AMD EPYC).", "a core hole of a slab in VASP, in PBEsol and then r²SCAN and then HSE06, 3 runs (106 atoms): 1,112 to 1,641 s each on 16 vCPUs (AMD EPYC, Intel Xeon)."]}